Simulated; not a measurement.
{"formula": "Ca3Pt8In", "space_group": "R3m", "property": "orbital make-up of the electronic states", "method": {"name": "r²SCAN, with Löwdin's projections of the states", "program": "our DFT code", "known_error": "In our tests on 61 crystals, our DFT code and VASP agreed within 0.05 eV on a centre and 1 point on a share nine times in ten, but another choice of orbitals often changes a share by 10 to 60% of itself, and typically moves a centre by 0.1 eV, or by 0.3 for an early metal's d and 0.7 for a metal's p."}, "notes": ["Our DFT code projects the states on free atoms' orbitals, made orthogonal by Löwdin's method, and our own script averages over energy, so counts and shares are approximate.", "A shell's centre is the mean energy of the middle 80% of its filled states, over all its element's atoms, and its marks are the means around their 10% and 90% points. Its count includes its share of the bonds, so a formally empty shell has one too.", "Energies are from the Fermi level, and states are counted down to −12 eV, or −17 for In 5s and In 5p. A shell may have gaps between its marks, so its centre is a mean and needn't be a level. Weight in a distant band can pull a mark far out, and the centre too.", "Densities of states are of both spins, and are converged to about 5%, except beside narrow peaks and in dips. Those at the Fermi level are averaged over about 0.1 eV, so beside a steep edge they take in its tail.", "The rest of the states lies in shells that aren't named, such as most elements' outer s, or in no orbital, as between the atoms. Most metals' empty p shells aren't projected on, so their neighbours' counts and shares take in part of that weight.", "The empty d shell of Ca is projected on for the shares, and not for the counts.", "The d shell of Ca is wide enough to take in part of the neighbours' states, so its weight at the Fermi level can be too high.", "These states are calculated without spin–orbit coupling, which would split In 5p and Pt 5d."], "structure": {"cell": {"a": 5.389, "c": 26.413}, "sites": [["Ca", "3a", 0, 0, 0], ["Ca", "3a", 0, 0, 0.1276], ["Ca", "3a", 0, 0, 0.5054], ["Pt", "3a", 0, 0, 0.3148], ["Pt", "3a", 0, 0, 0.8149], ["Pt", "9b", 0.1665, 0.8335, 0.8985], ["Pt", "9b", 0.1675, 0.8325, 0.3981], ["In", "3a", 0, 0, 0.6281]], "relaxed_in": "r²SCAN", "starting_structure": "a calculated one from the Alexandria database"}, "values": {"filled_shells": {"Pt 5d": {"electrons_per_atom": 9.1, "centre_eV": -3.36, "lower_mark_eV": -5.5, "upper_mark_eV": -1.3}, "In 5s": {"electrons_per_atom": 1.5, "centre_eV": -5.07, "lower_mark_eV": -8.0, "upper_mark_eV": -0.7}, "In 5p": {"electrons_per_atom": 2.0, "centre_eV": -4.12, "lower_mark_eV": -6.5, "upper_mark_eV": -1.3}}, "states_at_the_fermi_level_per_eV_per_atom": 0.45, "mean_states_per_eV_per_atom_in_ranges_from_the_fermi_level": {"−1.5 to 0 eV": 0.63, "−0.3 to 0 eV": 0.36, "0 to 0.3 eV": 0.51, "0 to 1.5 eV": 0.42}, "shares_at_the_fermi_level_percent": {"Pt 5d": 62, "Ca 3d": 9, "In 5p": 6, "In 5s": 1, "the rest": 22}, "states_at_the_fermi_level_per_eV_per_atom_of_its_element": {"Ca 3d": 0.15, "Pt 5d": 0.42, "In 5s": 0.041, "In 5p": 0.31}}, "ground_state": {"method": "r²SCAN", "program": "our DFT code", "energy_above_hull_meV_per_atom": 12, "magnetic_order": "none"}, "notes_on_the_results": {"notes": ["Within 1.5 eV of the Fermi level the density of states, per eV and atom and averaged over about 0.1 eV, is highest (1.12) at −1.35 eV. Within 1.5 eV of the Fermi level it is lowest (0.24) at +1.45 eV."]}, "run_times": {"this_property": ["Our DFT code, r²SCAN single point with density of states, 2 runs (12 atoms, 8×8×8 k-mesh, 14×14×14 k-mesh for the density of states): 88 to 96 s each on 16 vCPUs (AMD EPYC).", "Of these, the runs added for the analysis of the shells (methods run: r²SCAN) used 26 vCPU-minutes.", "Of these, the runs added for the analysis of the Fermi level (methods run: r²SCAN) used 23 vCPU-minutes.", "A calculation may also rest on runs that weren't added for it."]}}